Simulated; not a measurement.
{"formula": "Hf2Fe3Ir", "space_group": "R-3m", "property": "relaxed structure and formation energy", "method": {"name": "r²SCAN", "program": "dft", "known_error": "On magnetic metals in our tests, it missed measured formation enthalpies by 0.08 eV per atom and volumes by 2% on average. Its competing phases and elements may have used any of our builds. Put on one zero, their energies agreed within 0.13 meV per atom in nine of ten, but about one magnetic run in fifty ended in another state."}, "notes": ["A learned potential took the relaxation's first steps, and DFT finished it. No distortion of lower symmetry was looked for, except any that an order of spins or orbitals brings, so the crystal may be unstable against one.", "The values with spin–orbit coupling rest on a further run, with no atom moved and the spins started along c. All the others leave it out.", "The hull is built from a list of measured and predicted phases of these elements, in the same method. Most of those were relaxed by a learned potential and then loosely by DFT, which in a few left the potential's cell as it was.", "In our tests the cohesive energies of 22 transition metals missed by 0.4 eV per atom on average, and a compound carries its elements' errors in proportion.", "The states at the Fermi level are averaged over about 0.1 eV.", "The formation energy is relative to hcp Hf, ferromagnetic bcc Fe and fcc Ir.", "r²SCAN puts the magnetic metals Cr, Fe and Co too low in energy beside many of their compounds, so one that has been made can seem unstable, most of all where that element is among its competing phases. In our tests, the formation energies of CoSb, Co₂P, Zr₂Co, HfCo₂, FeGe, FeSi and Cr₃Si lay about 0.1 to 0.2 eV per atom above measured ones, but those of Pt's alloys with Cr or Fe (CrPt₃, FePt, FePt₃ and Fe₃Pt) lay about as far below.", "r²SCAN can give a metal moments that are too large, or that the real one lacks, and can choose the wrong order."], "structure": {"cell": {"a": 4.981, "c": 12.705}, "sites": [["Hf", "6c", 0, 0, 0.3766], ["Fe", "9d", 0.5, 0, 0.5], ["Ir", "3a", 0, 0, 0]], "relaxed_in": "r²SCAN", "before_relaxation": {"source": "a calculated one from the Alexandria database", "space_group": "R-3m", "cell": {"a": 4.931, "c": 12.78}, "sites": [["Hf", "6c", 0, 0, 0.3779], ["Fe", "9d", 0.5, 0, 0.5], ["Ir", "3a", 0, 0, 0]]}}, "values": {"formation_energy_eV_per_atom": -0.474, "energy_above_hull_meV_per_atom": 6, "cohesive_energy_eV_per_atom": 6.11, "band_gap_eV": 0.0, "states_at_fermi_level_per_eV_per_atom": 0.54, "unenhanced_sommerfeld_coefficient_mJ_per_K2_per_mol_of_atoms": 1.27, "density_g_per_cm3": 13.08, "volume_Å3_per_atom": 15.17, "magnetic_order": "ferromagnetic", "kind_of_order_is_decided_in_this_method": true, "net_moment_μB_per_formula_unit": 6.86, "formation_energy_with_spin_orbit_eV_per_atom": -0.484, "band_gap_with_spin_orbit_eV": 0.0, "states_at_fermi_level_with_spin_orbit_per_eV_per_atom": 0.57, "dimensions_of_bonding": 3, "is_polar": false, "nearest_neighbours_Å": {"Fe–Fe": 2.49, "Fe–Ir": 2.56, "Hf–Ir": 2.93}, "neighbours": {"Hf": "3 Ir at 2.93 Å, 9 Fe (6 at 2.94 and 3 at 3.03 Å) and 4 Hf (3 at 3.08 and 1 at 3.14 Å)", "Fe": "4 Fe at 2.49 Å, 2 Ir at 2.56 Å and 6 Hf (4 at 2.94 and 2 at 3.03 Å) [icosahedron]", "Ir": "6 Fe at 2.56 Å and 6 Hf at 2.93 Å [icosahedron]"}, "lowest_mixture_of_other_formulas": [{"formula": "HfFe2", "space_group": "Fd-3m", "share_of_atoms": 0.333, "formation_energy_eV_per_atom": -0.256, "structure_is_from": "the Materials Project"}, {"formula": "HfFe5", "space_group": "F-43m", "share_of_atoms": 0.333, "formation_energy_eV_per_atom": -0.133, "structure_is_by_analogy": true}, {"formula": "HfIr", "space_group": "Cmcm", "share_of_atoms": 0.333, "formation_energy_eV_per_atom": -1.053, "structure_is_by_analogy": true}], "energy_above_that_mixture_meV_per_atom": 6}, "notes_on_the_results": {"notes": ["Another structure of this formula, one from Alexandria in space group P6_3/mmc, lies 31 meV per atom above the crystal."]}, "run_times": {"relaxation_and_ground_state": ["The learned potential PET-OMat, first guess at the structure, which DFT may not use (6 atoms): 9 s on 4 vCPUs (Intel Xeon).", "r²SCAN single point (6 atoms, 100 k-points, spin-polarised): 8 s on 4 vCPUs (AMD EPYC).", "r²SCAN relaxation, 5 runs (spin-polarised): from 12 s (6 atoms, 432 k-points, 7 steps) to 64 s (24 atoms, 128 k-points, 5 steps) on 16 vCPUs, summing to 3.2 min.", "r²SCAN single point, 9 runs: from 4 s (6 atoms, 7×7×7 k-mesh, light settings) to 14 s (6 atoms, 1,024 k-points, spin-polarised) on 4 vCPUs (AMD EPYC), summing to 77 s.", "r²SCAN single point, 8 runs (spin-polarised): from 12 s (12 atoms, 216 k-points, light settings) to 53 s (24 atoms, 256 k-points) on 16 vCPUs, summing to 3.0 min.", "r²SCAN single point with band energies (6 atoms, 1,024 k-points, bands at 247 k-points, spin-polarised): 12 s on 16 vCPUs (AMD EPYC).", "r²SCAN single point with density of states (6 atoms, 6×6×6 k-mesh, 12×12×12 k-mesh for the density of states, spin-polarised): 14 s on 4 vCPUs (AMD EPYC).", "r²SCAN+SOC single point with density of states (6 atoms, 6×6×6 k-mesh, 12×12×12 k-mesh for the density of states): 24 s on 16 vCPUs (AMD EPYC).", "Together these used 1.9 vCPU-hours."]}}